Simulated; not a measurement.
{"formula": "CaSnCl4", "space_group": "C2/m", "property": "one free layer's structure and bands, and the energy to peel it off the crystal", "method": {"name": "r²SCAN+rVV10, with HSE06 for the gap that is marked so", "program": "dft", "known_error": "In our tests its exfoliation energies lay within the wide scatter of measurements for three crystals and 35% under the one measurement for a fourth, the gaps of 11 monolayers were on average a fifth narrower than tunnelling spectra give on a substrate (which itself narrows them), and the ionisation energies of three dichalcogenides were within 0.15 eV of the usual values on a substrate, so that with the narrow gaps their affinities came out 0.4 to 0.6 eV too large, while wide-gap BN's ionisation energy was 1.5 eV too small. Those tests were all without HSE06."}, "notes": ["X lies along the layer's a, and Y along its b.", "The layer's other figures leave out spin–orbit coupling.", "The shortest contact between the crystal's layers is Cl–Cl.", "The layer was relaxed with about 14 Å of vacuum between its images, keeping its symmetry, and wasn't tested for distortions or unstable vibrations. Its cell is converged to about 0.3% by its stress, with any steps made between relaxations in fixed cells.", "The space group and the ground state are the bulk crystal's, as are the sizes of the errors in the later notes, though their warnings about the method hold for the layer too.", "The remaining notes are on the crystal's structure and ground state.", "The gap of a halide in r²SCAN+rVV10 is typically 25 to 35% too narrow, by our tests."], "caution": "Some of these results are doubtful; see the notes after them.", "values": {"exfoliation_energy_meV_per_Å2": 9.9, "exfoliation_energy_meV_per_atom": 50, "exfoliation_energy_from_a_better_stacking_meV_per_Å2": 11.2, "layer_band_gap_eV": 3.43, "layer_gap_is_direct": false, "layer_least_direct_gap_eV": 3.73, "layer_valence_top_at": "X", "layer_conduction_bottom_at": "Γ", "layer_band_gap_hse06_eV": 4.0, "layer_band_gap_with_spin_orbit_eV": 3.37, "layer_ionisation_energy_eV": 6.91, "layer_electron_affinity_eV": 3.48, "layer_magnetic_order": "none", "layer_thickness_between_outermost_nuclei_Å": 2.95, "layer_strain_when_freed_percent": -0.3, "layer_spacing_in_the_crystal_Å": 5.72, "shortest_contact_between_layers_Å": 3.65}, "structure": {"free_layer": {"layer_group_in_its_standard_setting": "p2/m11", "cell": {"a": 4.118, "b": 7.238, "gamma": 90.0}, "columns": ["element", "x", "y", "height_Å"], "atoms": [["Ca", 0.0, 0.0, 0.0], ["Sn", 0.5, 0.5, 0.0], ["Cl", 0.0, 0.3192, -1.473], ["Cl", 0.5, 0.8417, -1.417], ["Cl", 0.5, 0.1583, 1.417], ["Cl", 0.0, 0.6808, 1.473]], "relaxed_in": "r²SCAN+rVV10"}, "bulk_crystal": {"cell": {"a": 13.47, "b": 4.129, "c": 7.262, "beta": 121.92}, "sites": [["Ca", "2a", 0, 0, 0], ["Sn", "2d", 0, 0.5, 0.5], ["Cl", "4i", 0.1268, 0, 0.8053], ["Cl", "4i", 0.3764, 0, 0.7206]], "relaxed_in": "r²SCAN+rVV10", "starting_structure": "a calculated one, made by putting other elements into a structure from the Materials Project or the Crystallography Open Database and relaxing it with the learned potential PET-OMat"}}, "ground_state": {"method": "r²SCAN+rVV10", "program": "dft", "energy_above_hull_meV_per_atom": 62, "magnetic_order": "none"}, "notes_on_the_results": {"notes": ["By an estimate from runs of rigid layers, the crystal would gain 1.3 meV/Å² by sliding its layers to another stacking.", "Where the edges lie is less sure than the gap, since other valleys may come close.", "In HSE06, by the DFT code, at the same positions and without spin–orbit coupling, the layer's gap is 4.00 eV, indirect by 0.30 eV. The crystal's gap in HSE06 is 3.81 eV.", "In the DFT code's r²SCAN+rVV10, the layer's gap is 3.37 eV with spin–orbit coupling and 3.43 eV without.", "The remaining notes are on the crystal's structure and ground state.", "Another structure of this formula, one from OQMD in space group Cmmm, lies 6 meV per atom below the crystal."]}, "run_times": {"this_property": ["r²SCAN+rVV10 single point, 12 runs (6 atoms): from 5 s to 17 s (both of those: 120 k-points) on 4 vCPUs, summing to 1.9 min.", "r²SCAN+rVV10 relaxation in a fixed cell, 4 runs (6 atoms, 24 k-points, cell with vacuum): from 14 s to 19 s (both of those: 4 steps) on 4 vCPUs, summing to 65 s.", "r²SCAN+rVV10 single point with band energies, 4 runs (6 atoms, cell with vacuum): from 6 s (18 k-points, bands at 64 k-points) to 12 s (24 k-points, bands at 51 k-points) on 16 vCPUs, summing to 32 s.", "HSE06 single point with band energies, 2 runs (6 atoms): 7 s (36 k-points, bands at 2 k-points) and 12 s (15 k-points, bands at 5 k-points, cell with vacuum) on 16 vCPUs (AMD EPYC).", "r²SCAN+rVV10+SOC single point with band energies (6 atoms, 12 k-points, bands at 14 k-points, cell with vacuum): 11 s on 16 vCPUs (AMD EPYC).", "Together these used 29 vCPU-minutes."]}}